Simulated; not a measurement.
{"formula": "Ti2Ni2RhPtAl2", "space_group": "P-4m2", "property": "relaxed structure and formation energy", "method": {"name": "r²SCAN", "program": "dft", "known_error": "On magnetic metals in our tests, it missed measured formation enthalpies by 0.08 eV per atom and volumes by 2% on average. Its competing phases and elements may have used any of our builds. Put on one zero, their energies agreed within 0.13 meV per atom in nine of ten, but about one magnetic run in fifty ended in another state."}, "notes": ["A learned potential took the relaxation's first steps, and DFT finished it. No distortion of lower symmetry was looked for, except any that an order of spins or orbitals brings, so the crystal may be unstable against one.", "The values with spin–orbit coupling rest on a further run, with no atom moved and the spins started along c. All the others leave it out.", "The hull is built from a list of measured and predicted phases of these elements, in the same method. Most of those were relaxed by a learned potential and then loosely by DFT, which in a few left the potential's cell as it was.", "In our tests the cohesive energies of 22 transition metals missed by 0.4 eV per atom on average, and a compound carries its elements' errors in proportion.", "The states at the Fermi level are averaged over about 0.1 eV.", "A label such as Ni1 counts that element's sites, in the structure's order.", "The formation energy is relative to ω-Ti (lower in r²SCAN than its usual form), ferromagnetic fcc Ni, fcc Rh, fcc Pt and fcc Al.", "Our list of phases has no other structure of this formula, so none was compared."], "caution": "Some of these results are doubtful; see the notes after them.", "values": {"formation_energy_eV_per_atom": -0.83, "energy_above_hull_meV_per_atom": 30, "cohesive_energy_eV_per_atom": 5.45, "band_gap_eV": 0.0, "states_at_fermi_level_per_eV_per_atom": 0.36, "unenhanced_sommerfeld_coefficient_mJ_per_K2_per_mol_of_atoms": 0.85, "density_g_per_cm3": 8.58, "volume_Å3_per_atom": 13.67, "magnetic_order": "antiferromagnetic", "kind_of_order_is_decided_in_this_method": true, "net_moment_μB_per_formula_unit": 0.0, "formation_energy_with_spin_orbit_eV_per_atom": -0.827, "band_gap_with_spin_orbit_eV": 0.0, "states_at_fermi_level_with_spin_orbit_per_eV_per_atom": 0.36, "dimensions_of_bonding": 3, "is_polar": false, "nearest_neighbours_Å": {"Ti–Ni": 2.59, "Ti–Rh": 2.59, "Ni–Al": 2.6, "Pt–Al": 2.62}, "neighbours": {"Ti": "4 Ni (2 at 2.59 and 2 at 2.63 Å), 2 Rh at 2.59 Å, 2 Pt at 2.63 Å and 5 Al (4 at 2.97 and 1 at 3.05 Å)", "Ni1": "4 Ti at 2.59 Å, 4 Al at 2.60 Å and 4 Rh at 2.97 Å", "Ni2": "4 Al at 2.62 Å, 4 Ti at 2.63 Å and 4 Pt at 2.97 Å", "Rh": "4 Ti at 2.59 Å, 4 Al at 2.60 Å and 4 Ni at 2.97 Å", "Pt": "4 Al at 2.62 Å, 4 Ti at 2.63 Å and 4 Ni at 2.97 Å", "Al": "4 Ni (2 at 2.60 and 2 at 2.62 Å), 2 Rh at 2.60 Å, 2 Pt at 2.62 Å and 5 Ti (4 at 2.97 and 1 at 3.05 Å)"}, "lowest_mixture_of_other_formulas": [{"formula": "Ni2TiAl", "space_group": "Fm-3m", "share_of_atoms": 0.5, "formation_energy_eV_per_atom": -0.636, "structure_is_from": "the Materials Project"}, {"formula": "RhAl", "space_group": "Pm-3m", "share_of_atoms": 0.25, "formation_energy_eV_per_atom": -1.167, "structure_is_from": "the Materials Project"}, {"formula": "TiPt", "space_group": "P2_1/m", "share_of_atoms": 0.25, "formation_energy_eV_per_atom": -1.005, "structure_is_by_analogy": true}], "energy_above_that_mixture_meV_per_atom": 30}, "structure": {"cell": {"a": 4.196, "c": 6.209}, "sites": [["Ti", "2g", 0, 0.5, 0.2442], ["Ni", "1a", 0, 0, 0], ["Ni", "1c", 0.5, 0.5, 0.5], ["Rh", "1b", 0.5, 0.5, 0], ["Pt", "1d", 0, 0, 0.5], ["Al", "2g", 0, 0.5, 0.7529]], "relaxed_in": "r²SCAN", "before_relaxation": {"source": "a calculated one from the Open Quantum Materials Database", "space_group": "P-4m2", "cell": {"a": 4.289, "c": 6.06}, "sites": [["Ti", "2g", 0, 0.5, 0.2452], ["Ni", "1a", 0, 0, 0], ["Ni", "1c", 0.5, 0.5, 0.5], ["Rh", "1b", 0.5, 0.5, 0], ["Pt", "1d", 0, 0, 0.5], ["Al", "2g", 0, 0.5, 0.7513]]}}, "notes_on_the_results": {"notes": ["Only some starts reach its moments, and DFT often gives such a metal moments that the real one lacks, so this one's may not be real.", "In its magnetic order, a distortion shifts atoms by up to 0.01 Å, which is averaged out in the structure that is given."]}, "run_times": {"relaxation_and_ground_state": ["The learned potential PET-OMat, first guess at the structure, which DFT may not use (8 atoms): 9 s on 4 vCPUs (AMD EPYC).", "r²SCAN single point, 16 runs: from 9 s (8 atoms, 294 k-points, light settings) to 38 s (8 atoms, 288 k-points, spin-polarised, light settings) on 4 vCPUs (AMD EPYC), summing to 4.9 min.", "r²SCAN single point, 12 runs (16 atoms, spin-polarised): from 15 s (144 k-points, light settings) to 53 s (384 k-points) on 16 vCPUs (AMD EPYC), summing to 4.8 min.", "r²SCAN relaxation, 6 runs (spin-polarised): from 15 s (8 atoms, 360 k-points, 5 steps) to 84 s (16 atoms, 384 k-points, 5 steps) on 16 vCPUs (AMD EPYC), summing to 4.2 min.", "r²SCAN single point with band energies (16 atoms, 384 k-points, bands at 295 k-points, spin-polarised): 93 s on 16 vCPUs (AMD EPYC).", "r²SCAN single point with density of states (16 atoms, 105 k-points, 840-point k-mesh for the density of states, spin-polarised): 39 s on 16 vCPUs (AMD EPYC).", "r²SCAN+SOC single point with density of states (16 atoms, 105 k-points, 840-point k-mesh for the density of states): 1.8 min on 16 vCPUs (AMD EPYC).", "Together these used 3.8 vCPU-hours."]}}